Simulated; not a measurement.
{"formula": "Ho4Co3Ga16", "space_group": "P4/mmm", "property": "optical response and colour of a metal", "method": {"name": "r²SCAN", "program": "our DFT code", "known_error": "In our tests on 21 metals, its reflectance near 633 nm missed the measured one by 4 percentage points in the median, but by 19 to 28 in copper, TiN and AuAl₂, and in an earlier test by 38 in VN."}, "notes": ["The spectrum is that of independent particles, without local fields or spin–orbit coupling. The free electrons' damping isn't calculated, but taken as 0.1 eV. The transitions between bands are smeared by 0.1 eV, and their lifetimes, which would smooth peaks and dips, are left out.", "A reflectance is a flat surface's at normal incidence, and the colour is that of its mirror reflection in daylight. They and ε are means over polarisations. The film is free-standing and has that mean ε, and the sunlight is AM1.5G. The sphere is far smaller than the wavelength, and a value for a range is a mean over photon energy. The dip is the lowest clear local minimum from 390 to 750 nm, and its place is only rough.", "The 4f electrons of Ho are held in the core, so every transition from or to them is missing.", "The lowest plasmon is taken as the first energy at which ε₁ rises through zero with an ε₂ under 2, or under 5 if that zero is sharp. The strongest peak of energy loss can lie far higher. Over 8 eV ε₁ often grazes zero, so the plasmon can be many eV wide, and another zero could have counted. Its energy hasn't been tested against measurement.", "The remaining notes are on the crystal's structure and ground state.", "Ho is calculated as trivalent, with its 4f electrons held in the core, so their moment and levels are left out. Its PAW file is pslibrary's, regenerated with an added f projector that was set by agreement with VASP."], "values": {"unscreened_plasma_energy_of_free_electrons_eV": 2.76, "least_unscreened_plasma_energy_over_polarisations_eV": 1.58, "polarisation_of_plasmon_and_onset": "across c", "lowest_plasmon_eV": 14.88, "interband_onset_eV": null, "reflectance_percent": {"450 nm": 57, "550 nm": 57, "633 nm": 58, "650 nm": 58}, "permittivity_at_633_nm": {"ε1": 5.6, "ε2": 31}, "dip_in_reflectance": {"wavelength_nm": 570, "reflectance_percent": 57}, "interband_ε2": {"0.5 eV": 34, "0.75 eV": 31, "1 eV": 41, "1.25 eV": 38, "1.5 eV": 37, "2 eV": 30, "3 eV": 24, "5 eV": 8.7}, "colour_CIELAB": {"L*": 80, "a*": 0, "b*": 0, "C*": 0}, "sunlight_absorbed_by_an_opaque_piece_percent": 41, "daylight_through_a_10_nm_film_percent": 15, "width_of_hyperbolic_range_eV": 0.0, "absorption_of_a_small_sphere_in_water_um2_per_um3": {"400 to 700 nm": 9.4, "700 to 1350 nm": 3.3}, "mean_interband_ε2_from_800_to_2500_nm": 36}, "structure": {"cell": {"a": 5.953, "c": 10.958}, "sites": [["Ho", "4i", 0, 0.5, 0.1951], ["Co", "1a", 0, 0, 0], ["Co", "2e", 0, 0.5, 0.5], ["Ga", "2g", 0, 0, 0.2189], ["Ga", "2h", 0.5, 0.5, 0.1936], ["Ga", "4j", 0.2808, 0.2808, 0], ["Ga", "8r", 0.2495, 0.2495, 0.3846]], "relaxed_in": "r²SCAN", "starting_structure": "a calculated one from the Materials Project"}, "ground_state": {"method": "r²SCAN", "program": "our DFT code", "energy_above_hull_meV_per_atom": 0, "magnetic_order_without_4f_moments": "none"}, "notes_on_the_results": {"notes": ["The free electrons' plasma energy is 2.76 eV (3.2 across c and 1.6 along c). The plasmon is given for light polarised across c, where the crystal conducts best. That polarisation's ε₁ first rises through zero at 0.51 eV, but with an ε₂ of 37 that is too damped to count as a plasmon. The lowest zero that is sharp, or has little loss, is the plasmon at 14.88 eV.", "Up to 8 eV, the mean ε₂ of the transitions between bands has a local peak of 42 at 1.1 eV. For light polarised across c, the ε₂ of the transitions between bands is already over 1 at 0.3 eV, the lowest energy that is looked at, so no onset is given. A clear window, in which it stays under 1 just above the plasmon, is looked for only where the plasmon lies under 5 eV.", "At 633 nm, depending on the polarisation, it reflects 56% across c and 61% along c, a contrast of 5 points.", "The absorption of a small sphere of it in water has no strong, clear peak between 0.5 and 5 eV, but rises to 60 μm² per μm³ by 5 eV. The sphere's plasmon needs ε₁ near −3.5 and a small ε₂.", "From 2.28 eV to 2.91 eV, ε₁ is negative for one polarisation and positive for another, and that is the widest of several such stretches. But to count as hyperbolic it has to be larger in size than ε₂ in both, and no such range is 0.05 eV wide. Within that stretch it comes nearest at 2.64 eV, where ε is 1.7 + 24i across c and −3.1 + 28i along c."]}, "run_times": {"this_property": ["Our DFT code, r²SCAN single point with independent-particle optics (23 atoms, 150 k-points, 75-point k-mesh for the optics, 303 bands, k·p interpolation between the k-points): 4.0 min on 4 vCPUs (AMD EPYC)."]}}